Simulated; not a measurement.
{"formula": "ScAlO3", "space_group": "Pnma", "property": "band gap's change with temperature", "method": {"name": "the non-adiabatic theory of Allen, Heine and Cardona, with r²SCAN's electrons and harmonic phonons from displaced atoms in a supercell, and a learned potential's thermal expansion", "program": "VASP 6.6.1, with our DFT code for the Born charges, the electronic permittivity and the expansion's effect on the gap; UPET 0.3.1 for the learned potentials; phonopy 4.13.0 to test the phonons; and our own scripts for the force constants, the longest polar waves, Fröhlich's estimate and the expansion", "known_error": "In our tests on tetrahedral group IV, III–V and II–VI semiconductors, 12 slopes near 300 K were typically 12% off measurement, mostly too gentle, and 15 zero-point shifts 40% off (most against the values in Miglio et al., arXiv:2011.12765), mostly too large in size, but other crystals may err far more: in LiH the method missed nearly all of the gap's measured fall from 0 to 300 K."}, "notes": ["Each shift, and each change of the cell, is from the static crystal, whose atoms are at rest. A band edge's shift is positive upward in energy. The edges' wave vectors are the ground state's, and a real or warm crystal may order its valleys otherwise. Excitons, spin–orbit coupling and the phonons' anharmonicity are left out.", "The thermal expansion is by the quasi-harmonic approximation to first order, in the learned potential PET-OMAD, on a structure that the potential relaxed and DFT didn't. Its strains are put on the cell that is given, and DFT gives their effect on the gap.", "Such potentials' expansions are typically 10 to 20% off measurement, and sometimes far more, and they often err on which axis expands more.", "The phonons were calculated in one supercell, of 80 atoms and with one wave vector for its electrons, and interpolated to a mesh of 14×10×18, with a correction for longer polar waves.", "A broadening of the levels by 20 meV leaves the polar phonons' part of the slope unsure by about 20%, and usually too steep.", "Fröhlich's binding, αħω, is what the field of the polar phonons alone would give a carrier at its band edge, and is only for comparison. Its mass is the square of the mean of √m over directions and over the edge's bands, a polar phonon's energy from the edge.", "A band edge's k is in the reciprocal vectors of the cell that is given.", "The gap at 300 K is the ground state's gap plus the shift, so it has that gap's error.", "The remaining notes are on the crystal's structure and ground state.", "The gap in r²SCAN is typically 20 to 30% too narrow, by our tests."], "values": {"slope_at_300_K_meV_per_K": -0.59, "zero_point_shift_meV": -682, "shift_at_300_K_meV": -764, "change_from_0_to_300_K_meV": -82, "band_gap_at_300_K_in_r²SCAN_eV": 4.42, "by_vibrations_at_a_fixed_lattice": {"slope_at_300_K_meV_per_K": -0.53, "zero_point_shift_meV": -657, "shift_at_300_K_meV": -730}, "by_thermal_expansion": {"slope_at_300_K_meV_per_K": -0.06, "zero_point_shift_meV": -26, "shift_at_300_K_meV": -34}, "valence_edge_at_a_fixed_lattice": {"at": "Γ", "slope_at_300_K_meV_per_K": 0.23, "zero_point_shift_meV": 285, "shift_at_300_K_meV": 315}, "conduction_edge_at_a_fixed_lattice": {"at": "a point near k = (0, 0, 0.43)", "slope_at_300_K_meV_per_K": -0.31, "zero_point_shift_meV": -372, "shift_at_300_K_meV": -415}, "frohlich_coupling": {"hole": 3.2, "electron": 5.1}, "frohlich_binding_meV": {"hole": 282, "electron": 439}, "frohlich_mass_m_e": {"hole": 1.9, "electron": 4.6}, "mean_electronic_permittivity": 4.1, "mean_static_permittivity": 17.7, "mean_polar_phonon_meV": 86, "mean_phonon_meV": 55, "rms_displacement_along_one_axis_pm": {"O": {"0 K": 5.0, "300 K": 6.4}, "Al": {"0 K": 4.1, "300 K": 5.5}, "Sc": {"0 K": 4.0, "300 K": 6.1}}, "volume_change_in_a_learned_potential_percent": {"0 K": 0.99, "300 K": 1.36}, "axes_change_at_300_K_in_a_learned_potential_percent": {"a": 0.44, "b": 0.51, "c": 0.4}}, "structure": {"cell": {"a": 5.223, "b": 7.211, "c": 4.928}, "sites": [["Sc", "4c", 0.0695, 0.25, 0.4783], ["Al", "4a", 0, 0, 0], ["O", "4c", 0.4555, 0.25, 0.6208], ["O", "8d", 0.1948, 0.5617, 0.6916]], "relaxed_in": "r²SCAN", "starting_structure": "a measured one from the Crystallography Open Database"}, "ground_state": {"method": "r²SCAN", "program": "our DFT code", "energy_above_hull_meV_per_atom": 14, "band_gap_eV": 5.19, "magnetic_order": "none"}, "notes_on_the_results": {"notes": ["Relaxed again for the vibrations, in the same cell, the atoms move by up to 0.01 Å.", "A second learned potential, PET-MAD, gives its own expansion, likewise of a structure that it relaxed, which moves the gap by −31 meV at 0 K and −44 meV at 300 K, with a slope of −0.084 meV/K.", "Halving that mesh moves the shifts at 0 and 300 K by 7 and 5 meV, and the slope by 0.00 meV/K.", "In VASP's runs for the vibrations, the gap between the wave vectors of the ground state's edges is 5.19 eV before any shift."]}, "run_times": {"this_property": ["Our DFT code, r²SCAN single point, 8 runs (20 atoms): from 9 s to 24 s (both of those: 216 k-points) on 4 vCPUs, summing to 1.9 min.", "Our DFT code, r²SCAN DFPT permittivity and Born charges with their ground state (20 atoms, 72 k-points): 88 s on 16 vCPUs (Intel Xeon).", "The learned potential PET-OMAD, relaxation, and quasi-harmonic phonons in supercells (20-atom unit cell): 4.1 min on 4 vCPUs (Intel Xeon).", "Our DFT code, r²SCAN single point with band energies, 11 runs (20 atoms, 72 k-points): from 6 s (bands at 1 k-point) to 25 s (bands at 44 k-points) on 4 vCPUs, summing to 2.9 min.", "The learned potential PET-MAD, relaxation, and quasi-harmonic phonons in supercells (20-atom unit cell): 6.5 min on 4 vCPUs (AMD EPYC)."]}}